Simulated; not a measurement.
{"formula": "La6Rh2Ir", "space_group": "P2_1/c", "property": "relaxed structure and formation energy", "method": {"name": "r²SCAN", "program": "our DFT code", "known_error": "On alloys and other crystals with few anions or none in our tests, it missed measured formation enthalpies by 0.05 eV per atom and volumes by 1.5% on average. Its competing phases and elements may have used any of our builds. Put on one zero, their energies agreed within 0.13 meV per atom in nine of ten, but about one magnetic run in fifty ended in another state."}, "notes": ["The values with spin–orbit coupling rest on a further run, with no atom moved. All the others leave it out. In our tests on six compounds, our DFT code and VASP differed by 0.01 eV per atom on average in the coupling's effect on the formation energy.", "The hull is built from a list of measured and predicted phases of these elements, in the same method. Most of those were relaxed by a learned potential and then loosely by DFT, which in a few left the potential's cell as it was.", "In our tests the cohesive energies of 22 transition metals missed by 0.4 eV per atom on average, and a compound carries its elements' errors in proportion.", "The states at the Fermi level are averaged over about 0.1 eV.", "A label such as La1 counts that element's sites, in the structure's order.", "The formation energy is relative to double hcp La, fcc Rh and fcc Ir.", "Our list of phases has no other structure of this formula, so none was compared."], "structure": {"cell": {"a": 7.035, "b": 7.407, "c": 12.467, "beta": 120.46}, "sites": [["La", "4e", 0.0687, 0.0763, 0.2431], ["La", "4e", 0.2737, 0.6848, 0.0921], ["La", "4e", 0.3916, 0.1817, 0.0653], ["Rh", "4e", 0.3275, 0.105, 0.7902], ["Ir", "2a", 0, 0, 0]], "relaxed_in": "r²SCAN", "before_relaxation": {"source": "a calculated one from the Alexandria database", "space_group": "P2_1/c", "cell": {"a": 6.99, "b": 7.48, "c": 12.356, "beta": 120.62}, "sites": [["La", "4e", 0.0759, 0.0655, 0.2474], ["La", "4e", 0.2625, 0.6803, 0.0859], ["La", "4e", 0.3976, 0.1809, 0.0673], ["Rh", "4e", 0.3276, 0.1108, 0.7851], ["Ir", "2a", 0, 0, 0]]}}, "values": {"formation_energy_eV_per_atom": -0.602, "energy_above_hull_meV_per_atom": 37, "cohesive_energy_eV_per_atom": 5.22, "band_gap_eV": 0.0, "states_at_fermi_level_per_eV_per_atom": 1.03, "unenhanced_sommerfeld_coefficient_mJ_per_K2_per_mol_of_atoms": 2.42, "density_g_per_cm3": 7.3, "volume_Å3_per_atom": 31.11, "magnetic_order": "none", "formation_energy_with_spin_orbit_eV_per_atom": -0.592, "band_gap_with_spin_orbit_eV": 0.0, "states_at_fermi_level_with_spin_orbit_per_eV_per_atom": 1.03, "dimensions_of_bonding": 3, "is_polar": false, "nearest_neighbours_Å": {"La–Ir": 2.79, "La–Rh": 2.84}, "neighbours": {"La1": "2 Rh at 2.85 and 2.93 Å, 1 Ir at 2.87 Å and 11 La at 3.85 to 4.29 Å", "La2": "1 Ir at 2.87 Å, 2 Rh at 2.88 and 3.15 Å and 10 La at 3.69 to 4.29 Å", "La3": "1 Ir at 2.79 Å, 3 Rh (1 at 2.84, 1 at 3.27 and 1 at 3.44 Å) and 8 La at 3.69 to 4.04 Å", "Rh": "7 La at 2.84 to 3.44 Å", "Ir": "6 La (2 at 2.79 and 4 at 2.87 Å) [octahedron, angles 85 to 95°]"}, "lowest_mixture_of_other_formulas": [{"formula": "La5Rh3", "space_group": "P-1", "share_of_atoms": 0.444, "formation_energy_eV_per_atom": -0.67, "structure_is_from": "Alexandria"}, {"formula": "La7Ir3", "space_group": "P6_3mc", "share_of_atoms": 0.37, "formation_energy_eV_per_atom": -0.635, "structure_is_from": "the Materials Project"}, {"formula": "La7Rh3", "space_group": "P6_3mc", "share_of_atoms": 0.185, "formation_energy_eV_per_atom": -0.572, "structure_is_from": "the Materials Project"}], "energy_above_that_mixture_meV_per_atom": 37}, "notes_on_the_results": {"notes": ["DFT reaches this structure both by itself and after a learned potential has taken the relaxation's first steps. No distortion of lower symmetry was looked for, except any that an order of spins or orbitals brings, so the crystal may be unstable against one.", "Weak moments appear on a coarse mesh of k-points, but not on the finest."]}, "run_times": {"relaxation_and_ground_state": ["The learned potential PET-MAD, first guess at the structure, which DFT may not use (18 atoms): 16 s on 4 vCPUs (Intel Xeon).", "Our DFT code, r²SCAN single point, 2 runs (18 atoms, 24 k-points, spin-polarised): 79 to 95 s each on 4 vCPUs (Intel Xeon).", "Our DFT code, r²SCAN single point, 21 runs (18 atoms): from 12 s (60 k-points, light settings) to 3.7 min (168 k-points, spin-polarised) on 16 vCPUs, summing to 24 min.", "Our DFT code, r²SCAN relaxation, 2 runs (18 atoms, spin-polarised, 6 steps): 67 s (36 k-points) and 2.1 min (72 k-points) on 16 vCPUs (AMD EPYC).", "Our DFT code, r²SCAN single point with band energies (18 atoms, 90 k-points, bands at 136 k-points): 40 s on 16 vCPUs (AMD EPYC).", "Our DFT code, r²SCAN single point with density of states (18 atoms, 36 k-points, 288-point k-mesh for the density of states): 27 s on 16 vCPUs (AMD EPYC).", "Our DFT code, r²SCAN+SOC single point with density of states (18 atoms, 36 k-points, 288-point k-mesh for the density of states): 2.2 min on 16 vCPUs (AMD EPYC).", "Together these used 8.3 vCPU-hours."]}}